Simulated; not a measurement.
{"formula": "BaCu2Sb2", "space_group": "C2/m", "property": "optical response and colour of a metal", "method": {"name": "r²SCAN", "program": "dft", "known_error": "In our tests on 21 metals, its reflectance near 633 nm missed the measured one by 4 percentage points in the median, but by 19 to 28 in copper, TiN and AuAl₂, and in an earlier test by 38 in VN."}, "notes": ["The spectrum is that of independent particles, without local fields or spin–orbit coupling. The free electrons' damping isn't calculated, but taken as 0.1 eV. The transitions between bands are smeared by 0.1 eV, and their lifetimes, which would smooth peaks and dips, are left out.", "A reflectance is a flat surface's at normal incidence, and the colour is that of its mirror reflection in daylight. They and ε are means over polarisations. The film is free-standing and has that mean ε, and the sunlight is AM1.5G. The sphere is far smaller than the wavelength, and a value for a range is a mean over photon energy.", "r²SCAN puts the filled d bands of Cu too high, so any transitions from them begin too low, in a true metal by some tenths of an eV.", "The lowest plasmon is taken as the first energy at which ε₁ rises through zero with an ε₂ under 2, or under 5 if that zero is sharp. The strongest peak of energy loss can lie far higher. Over 8 eV ε₁ often grazes zero, so the plasmon can be many eV wide, and another zero could have counted. Its energy hasn't been tested against measurement."], "structure": {"cell": {"a": 12.234, "b": 4.483, "c": 4.687, "beta": 110.71}, "sites": [["Ba", "2a", 0, 0, 0], ["Cu", "4i", 0.2473, 0, 0.8324], ["Sb", "4i", 0.3585, 0, 0.4233]], "relaxed_in": "r²SCAN", "starting_structure": "a guess, made by putting other elements into another crystal's structure, and relaxing or resizing it with learned potentials"}, "values": {"unscreened_plasma_energy_of_free_electrons_eV": 3.73, "least_unscreened_plasma_energy_over_polarisations_eV": 2.35, "polarisation_of_plasmon_and_onset": "in the direction in which the crystal conducts best", "lowest_plasmon_eV": 12.18, "interband_onset_eV": null, "reflectance_percent": {"450 nm": 43, "550 nm": 46, "633 nm": 48, "650 nm": 48}, "permittivity_at_633_nm": {"ε1": 3.3, "ε2": 14}, "interband_ε2": {"0.5 eV": 11, "0.75 eV": 16, "1 eV": 19, "1.25 eV": 15, "1.5 eV": 16, "2 eV": 13, "3 eV": 13, "5 eV": 7.7}, "colour_CIELAB": {"L*": 73, "a*": 0, "b*": 3, "C*": 3}, "sunlight_absorbed_by_an_opaque_piece_percent": 52, "daylight_through_a_10_nm_film_percent": 34, "width_of_hyperbolic_range_eV": 0.07, "absorption_of_a_small_sphere_in_water_um2_per_um3": {"400 to 700 nm": 16, "700 to 1350 nm": 5.7}, "mean_interband_ε2_from_800_to_2500_nm": 16}, "ground_state": {"method": "r²SCAN", "program": "dft", "energy_above_hull_meV_per_atom": 0, "magnetic_order": "none"}, "notes_on_the_results": {"notes": ["The free electrons' plasma energy is 3.73 eV (4.7 along a, 3.7 along b and 2.4 perpendicular to the ab plane). The plasmon is given for light polarised in the direction in which the crystal conducts best. That polarisation's ε₁ first rises through zero at 3.38 eV, but with an ε₂ of 8.0 that is too damped to count as a plasmon. The lowest zero that is sharp, or has little loss, is the plasmon at 12.18 eV.", "Up to 8 eV, the mean ε₂ of the transitions between bands has a local peak of 20 at 0.9 eV. For light polarised in the direction in which the crystal conducts best, the ε₂ of the transitions between bands is already over 1 at 0.3 eV, the lowest energy that is looked at, so no onset is given. A clear window, in which it stays under 1 just above the plasmon, is looked for only where the plasmon lies under 5 eV.", "At 633 nm, by axis, ε is −8.0 + 15i nearly perpendicular to the bc plane, 6.3 + 11i along b and 12 + 15i at 8° from c. Depending on the polarisation, the reflectance runs from 37 to 62%, a contrast of 25 points.", "The absorption of a small sphere of it in water has no strong, clear peak between 0.5 and 5 eV, but rises to 68 μm² per μm³ by 5 eV. The sphere's plasmon needs ε₁ near −3.5 and a small ε₂.", "From 0.56 eV to 0.63 eV the crystal is hyperbolic: ε₁ is negative for one polarisation and positive for another, and in both larger in size than ε₂. The loss matters least at 0.59 eV, where ε is −17 + 12i along b and 9.6 + 7.0i nearly perpendicular to the ab plane. Its lower end is set by the positive ε₁, and just beyond it ε is 6.8 + 6.8i nearly perpendicular to the ab plane. Its upper end is set by the negative ε₁, and just beyond it ε is −11 + 11i along b."]}, "run_times": {"this_property": ["r²SCAN single point with independent-particle optics (5 atoms, 480 k-points, 240-point k-mesh for the optics, 80 bands, k·p interpolation between the k-points): 70 s on 4 vCPUs (Intel Xeon)."]}}